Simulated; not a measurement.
{"material": "amorphous SiO₂/largely crystalline HfO₂ with an oxide layer of Pa", "family": "dipole layers between amorphous silica and largely crystalline hafnia", "design": {"dopant": "Pa", "codopant": null, "share": 50}, "added_cations_1e14_per_cm2": {"Pa": 7.26}, "method": "Learned potentials made this structure. NEP89 quenched the two films, and PET-MAD relaxed them, and then, with every mass set to 25 u, melted the middle of the stack at 5000 K, held it at 3200 K for 4.5 ps, cooled it to 1400 K in 9 ps and then to 100 K, and relaxed it. r²SCAN in our DFT code at 500 eV (PAW, Γ point, dipole correction) then relaxed it for up to 12 steps, towards 0.12 eV/Å. Atoms tagged 0 stayed where the potentials put them, and those tagged 2 moved as one body. The undoped stacks' and crystalline oxides' values were calculated beforehand in our DFT code, with the same PAW files. A threshold shift is the vacuum step of a blank, which is the same stack with a layer of HfO₂, less this stack's.", "check_against_measurements": {"summary": "This method missed its check against measured shifts twice. At first, against the stack with no layer, only three of La, Al, Y, Mg and Sc had the right sign, where four were asked. The blank was brought in after that, and Ti, Ta, Sr and three lanthanides were tried, the last with Y standing in for them in the melt. Differences between layers were then 0.32 V off (root mean square), where 0.25 was allowed and predicting no change gives 0.44. Against the blank, ten of the 11 shifts were too negative, and two of the three measured as positive weren't reproduced. The most negative shift was about twice the largest reported for it, and for the four new elements with negative measured shifts, differences were no better than predicting none. So the check supports a large change's direction, and not its size. Most measured doses are unknown, and two values are inferred from abstracts. The other elements, and the gap, thickness and energy, are unchecked.", "properties": {"threshold shift": {"bar": "missed, with differences between layers 0.32 V off, where 0.25 was allowed and predicting no change gives 0.44, and two of three measured positive shifts not reproduced", "least_change_taken_as_resolved": "0.75 V"}}}, "limits": "There is no silicon channel, gate metal or fixed charge, and the layer was put at the interface by hand. The potentials have no explicit long-range electrostatics. PET-MAD's energies favour large dipoles more than r²SCAN's do, so it probably exaggerates differences between layers. The slab's free faces can set its gap. The melt's height is fixed by an assumed volume for each oxide, which the added thickness mostly repeats.", "zero_of_the_shifts": "The blank only adds HfO₂ to HfO₂, which should shift nothing, yet its vacuum step lies 0.26 ± 0.05 V from that of the stack with no layer, for an unknown cause. So the zero of these shifts is unsure by about that much, and those from the blank were mostly more negative than the measured ones.", "cells": 127, "threshold_shift_V": {"mean": -0.263, "standard_error": 0.056}, "added_thickness_angstrom": {"mean": 3.316, "standard_error": 0.021}, "slab_gap_r2SCAN_plus_HSE06_opening_eV": {"mean": 4.044, "standard_error": 0.051}, "energy_per_cation_from_crystalline_oxide_eV": {"mean": 0.226, "standard_error": 0.032}, "single_cells_shifts_V": [1.13, 0.46, -0.6, -0.2, -0.34, 0.31, 0.34, -0.64, -0.44, -0.47, -0.3, -0.05, -1.62, -0.5, -0.64, 0.62, -0.39, 0.55, -0.03, 0.61, -0.93, -0.01, -0.74, 0.16, -0.96, -0.13, -1.16, -0.51, -0.38, -0.41, -0.08, -1.12, -0.63, -0.4, 0.35, -0.11, -1.12, -0.35, -0.86, -0.09, -0.58, 0.59, 0.38, -1.33, -0.06, -0.62, -0.46, 0.72, 0.08, -0.27, -0.83, -1.01, -0.9, -0.26, 0.85, 0.39, -0.67, -0.57, 0.02, -0.35, 0.38, -0.64, 0.18, -1.47, -1.16, 0.12, -1.0, 0.38, -0.52, -0.12, -0.74, 0.98, 1.35, -0.38, -0.15, -0.29, 0.12, 0.21, -0.81, -1.09, -0.78, 0.19, -0.92, -0.36, -0.18, 0.06, -0.69, 0.71, -0.52, -1.45, -0.28, -0.32, 0.04, 0.38, 0.06, -0.12, -1.84, -0.17, -0.39, -0.25, -0.75, 0.01, 0.39, 0.43, -0.45, 0.65, -0.01, -0.16, -0.07, 0.44, -1.19, -0.62, 0.22, -0.42, 0.02, -0.52, 2.0, -0.09, -0.44, 0.39, -1.91, 0.64, -1.06, -0.52, -0.86, -0.61, -0.8], "report": "Means over 127 cells, each ± its standard error. Learned potentials melted, quenched and relaxed them, and r²SCAN relaxed their middles further.\nLeft out: 1 because the gap was under 0.2 eV.\nThreshold shift from the blank: −0.26 ± 0.06 V. Single cells scatter by 0.64 V, with quartiles of −0.64, −0.30 and +0.12 V.\nThat is a dipole of −0.10 ± 0.02 D for each added cation, counted positive where the hafnia's side is positive.\nFrom the stack with no layer, the shift would be +0.00 ± 0.06 V. The check against measurements didn't settle which zero is better.\nFormal ionic charges on the same atoms, with no electronic screening, would give −0.82 ± 0.38 V from the blank.\nIn 4 of the cells, HSE06 at fixed atoms moves the shift by +0.00 ± 0.03 V. That isn't included.\nNo measured shift was compared for Pa.\nPa: effective coordination number 5.4, with Pa–O bonds of 2.18 Å. Of its oxygens, 33% also bind Si and 53% Hf. Its depths have a standard deviation of 2.0 Å.\nAgainst the stack with no layer, Si–O–Si bridges change by −2.9 ± 0.2 a cell, and oxygens on just one Si by +5.8 ± 0.4. Against the blank, whose HfO₂ itself opens about two bridges, they change by −0.8 ± 0.2 and +1.7 ± 0.4.\nThickness added to the stack with no layer: +3.32 ± 0.02 Å. The melt was held 3.29 Å taller, by an assumed 45.3 Å³ for each added cation with its oxygen, so this thickness mostly repeats an input.\nGap of the whole slab: 4.04 ± 0.05 eV, against 5.09 in the blank. It is r²SCAN's mean of 2.65 eV, plus the 1.39 eV that HSE06 adds in 4 of the cells.\nIn r²SCAN the highest filled state lies 92% on O, with 37% in the two unmelted outer layers. In r²SCAN the lowest empty state lies 89% on Pa, 11% on O, with 0% in the two unmelted outer layers. A state's shares are as our DFT code divides it among the atoms, and another division would give other shares.\nEnergy to take in a cation from Pa₂O₅ (space group 15, relaxed in r²SCAN in VASP): +0.23 ± 0.03 eV. It includes what the fast quench leaves in the glass.\nr²SCAN's root mean square force on the melted atoms was 0.36 eV/Å before it relaxed them. The largest force left in a cell has a median of 0.11 eV/Å, and is at most 5.03.", "run_times": ["melt and quench of 2 cells with the learned potential PET-MAD, 64 runs (172 atoms): 2,159 to 5,336 s each on 4 vCPUs (AMD EPYC, Intel Xeon).", "r²SCAN relaxation in our DFT code, 128 runs (172 atoms): 265 to 5,356 s each on 16 vCPUs (AMD EPYC, Intel Xeon).", "HSE06 single point in our DFT code, 4 runs (172 atoms): 489 to 1,378 s each on 16 vCPUs (AMD EPYC, Intel Xeon)."]}